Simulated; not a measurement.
{"formula": "(NH4)2TcCl6", "space_group": "Fm-3m", "property": "band gap", "method": {"name": "HSE06, without phonons or spin–orbit coupling", "program": "dft", "known_error": "In our one test on a magnet of a 4d or 5d metal HSE06's gap was about 2 eV wider than the measured one, and in 44 magnetic insulators of 3d metals it missed by 0.7 eV on average."}, "notes": ["Whether the gap is direct is judged in the zone of the magnetic cell, which is twice as large as the crystal's primitive cell and folds its bands.", "Excitations within a partly filled d shell can absorb light far below this gap.", "The remaining notes are on the crystal's structure and ground state.", "r²SCAN+rVV10 can choose the wrong magnetic order, or give one to a crystal that really has none."], "structure": {"cell": {"a": 9.766}, "sites": [["N", "8c", 0.25, 0.25, 0.25], ["H", "32f", 0.3106, 0.3106, 0.3106], ["Tc", "4a", 0, 0, 0], ["Cl", "24e", 0.2417, 0, 0]], "relaxed_in": "r²SCAN+rVV10", "starting_structure": "a calculated one, made by putting other elements into a structure from the Materials Project or the Crystallography Open Database and relaxing it with the learned potential PET-OMat"}, "values": {"band_gap_eV": 3.05, "gap_type": "indirect", "least_direct_gap_eV": 3.24}, "ground_state": {"method": "r²SCAN+rVV10", "program": "dft", "energy_above_hull_meV_per_atom": 0, "band_gap_eV": 1.87, "magnetic_order": "antiferromagnetic"}, "run_times": {"this_property": ["HSE06 single point with band energies (34 atoms, 3×3×3 k-mesh, bands at 6 k-points, spin-polarised): 39 s on 16 vCPUs (Intel Xeon)."]}}